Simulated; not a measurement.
{"formula": "ScCoSn", "space_group": "P4/nmm", "property": "electric field gradients and quadrupole couplings", "method": {"name": "r²SCAN", "program": "dft", "known_error": "In our tests on 74 crystals, none a known magnet or with a U, 83 quadrupole couplings lay typically 10% from the measured ones, but small ones can be far off, and in four salts with nearly degenerate d orbitals Fe's Mössbauer splittings were mostly 1.6 to 3 times too large."}, "notes": ["The gradients are for atoms at rest. Vzz is the tensor's principal value of largest size. A coupling is the size of eQVzz/h, for the isotope's tabulated quadrupole moment Q (Stone, IAEA, INDC(NDS)-0833, 2021).", "Spin–orbit coupling is left out, which can move the gradients at and beside Sn. In our tests it moved some heavy elements' by next to nothing, and Bi's in Bi₂Se₃ by over half.", "The gradients are those of the magnetic state, whose order, uneven filling of the orbitals or slight distortion can give a site a gradient or an asymmetry that the structure's symmetry forbids. Where it makes a site's atoms differ, the largest is given. An NQR line leaves out the hyperfine field of that order, which would split it.", "The remaining notes are on the crystal's structure and ground state.", "r²SCAN puts the magnetic metals Cr, Fe and Co too low in energy beside many of their compounds, so one that has been made can seem unstable, most of all where that element is among its competing phases.", "r²SCAN can give a metal moments that are too large, or that the real one lacks, and can choose the wrong order."], "caution": "Some of these results are doubtful; see the notes after them.", "structure": {"origin_choice": 2, "cell": {"a": 4.263, "c": 6.36}, "sites": [["Sc", "2c", 0.25, 0.25, 0.2721], ["Co", "2a", 0.75, 0.25, 0], ["Sn", "2c", 0.25, 0.25, 0.7575]], "relaxed_in": "r²SCAN", "starting_structure": "a calculated one from the Alexandria database"}, "values": {"sites": {"Sc": {"Vzz_1e21_V_per_m2": -0.22, "asymmetry": 0.33, "Vzz_axis": "at right angles to c (towards a neighbouring Sn)", "isotope": "45Sc", "quadrupole_coupling_size_MHz": 1.15, "highest_NQR_line_MHz": 0.244}, "Co": {"Vzz_1e21_V_per_m2": 1.98, "asymmetry": 0.88, "isotope": "59Co", "quadrupole_coupling_size_MHz": 20.1, "highest_NQR_line_MHz": 3.96}, "Sn": {"Vzz_1e21_V_per_m2": -0.77, "asymmetry": 0.56}}}, "ground_state": {"method": "r²SCAN", "program": "dft", "energy_above_hull_meV_per_atom": 15, "magnetic_order": "antiferromagnetic"}, "notes_on_the_results": {"notes": ["At Co and Sn, a coarser mesh of k-points may change the gradient by up to a quarter, or by 0.04 × 10²¹ V/m² where it is small.", "Where the asymmetry is near 1, Vzz's sign and axis say little.", "The remaining notes are on the crystal's structure and ground state.", "In its magnetic order, a distortion strains the crystal by up to 0.9%, which is averaged out in the structure that is given."]}, "run_times": {"this_property": ["r²SCAN single point with electric field gradients, 2 runs (12 atoms, spin-polarised): 44 s (432 k-points) and 1.7 min (864 k-points) on 16 vCPUs (Intel Xeon)."]}}